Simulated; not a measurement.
{"series": "Crystals in P6_3/mcm with 6 Ir and 4+6 X in the primitive cell: Hall coefficients", "what_changes": "the element X, and at times its site or the structure's type", "about": "These values are gathered from the members' own records, and the series may have further members that aren't given here. A pair of members is compared in the methods that have both. The methods disagree on it if two put it in opposite orders, each by more than any stated margin, and it's otherwise too close to tell if one is within that margin. Signs are counted likewise. A percentage is null where the mean size is within the margin. Agreement between methods doesn't show that they're right.", "quantities": [{"quantity": "the mean weak-field Hall coefficient at 295 K, for equal mean free paths, in 1e-10 m³/C", "methods_and_checks": ["Plane-wave PAW DFT, on perfect crystals at zero pressure, some of which may really be disordered, or stable only at another pressure or temperature. The main method is r²SCAN. Every method takes the main one's 0 K lattice. The transport is semiclassical, and the scattering isn't calculated: all states are assumed to have equal paths. The mean is a third of the Hall tensor's trace, and is negative for electrons. Our Hall coefficients missed their lab check, which was fixed beforehand for equal paths. In 15 nonmagnetic compounds at room temperature, two of them silicides and none an aluminide, the main method's differed from the measured ones by a median 59%, with one sign wrong, and 5 of 14 elements' signs were wrong too. For equal times the compounds' differed by 57%, with no sign wrong. With the phonons' own scattering they differed by 39%, with no sign wrong, in the 14 that gave a value. Most of the measurements are of films or were read off figures, and three doubtful ones were left out. Other studies of three of our worst misses, which we looked for only afterwards, differ from those used by up to tenfold and lie nearer to ours, so these figures may overstate our errors up to twofold."], "members": [{"member": "Y5Ir3 (P6_3/mcm)", "note": "In r²SCAN the search found a spin-polarised state 0.1 meV an atom lower, with next to no net moment on any atom. It wasn't taken, so the values are those of the state without spin. r²SCAN tends to overstate metals' magnetism, so the real crystal may have no such state. In HSE06 the program warned of a possible lower state, with a gap or unpaired spins, though true metals can get that warning too. None was searched for. In r²SCAN its bands' parts of the mean Hall coefficient for equal paths nearly cancel, so unequal scattering could change even its sign.", "r²SCAN": -4.55, "PBEsol": -4.28, "LAK": -3.93, "HSE06": -3.4, "r²SCAN with spin–orbit coupling": 4.65}, {"member": "Zr5Ir3 (P6_3/mcm)", "note": "In HSE06 the program warned of a possible lower state, with a gap or unpaired spins, though true metals can get that warning too. None was searched for. In r²SCAN its ρλ differs 2.7-fold between directions, so a polycrystal's Hall coefficient can lie far from this mean.", "r²SCAN": -3.74, "PBEsol": -2.95, "LAK": -3.65, "HSE06": -3.14, "r²SCAN with spin–orbit coupling": -7.09}, {"member": "Lu5Ir3 (P6_3/mcm)", "note": "In HSE06 the program warned of a possible lower state, with a gap or unpaired spins, though true metals can get that warning too. None was searched for. The mean Hall coefficient's sign depends on the scattering: r²SCAN's for equal paths is the opposite of that for equal times, and so may be wrong. At 0 K, finer settings move r²SCAN's Hall tensor for equal times by over 5% of its largest component. In PBEsol the Hall tensor's terms change sharply with energy, which our row of energies may not resolve, so at 295 K it may be 10% off or more. ", "r²SCAN": -4.79, "PBEsol": -4.87, "LAK": -5.0, "HSE06": -3.85, "r²SCAN with spin–orbit coupling": 1.18}, {"member": "Hf5Ir3 (P6_3/mcm)", "note": "In HSE06 the program warned of a possible lower state, with a gap or unpaired spins, though true metals can get that warning too. None was searched for. In r²SCAN its ρλ differs 2.1-fold between directions, so a polycrystal's Hall coefficient can lie far from this mean.", "r²SCAN": -5.38, "PBEsol": -1.81, "LAK": -7.98, "HSE06": -7.21, "r²SCAN with spin–orbit coupling": -5.59}], "agreement": {"margin": 0.05, "all methods": {"on_each_member's_sign": {"agree": 2, "disagree": 2}, "on_each_pair's_order": {"agree": 1, "disagree": 5}}, "PBEsol against r²SCAN": {"on_each_member's_sign": {"agree": 4, "disagree": 0}, "on_each_pair's_order": {"agree": 3, "disagree": 3}, "mean_difference": 1.14, "mean_absolute_difference_as_percent_of_the_mean_size": 25.5, "mean_absolute_difference_in_changes_between_members_as_percent_of_their_mean_size": 222.3}, "LAK against r²SCAN": {"on_each_member's_sign": {"agree": 4, "disagree": 0}, "on_each_pair's_order": {"agree": 6, "disagree": 0}, "mean_difference": -0.525, "mean_absolute_difference_as_percent_of_the_mean_size": 19.1, "mean_absolute_difference_in_changes_between_members_as_percent_of_their_mean_size": 193.0}, "HSE06 against r²SCAN": {"on_each_member's_sign": {"agree": 4, "disagree": 0}, "on_each_pair's_order": {"agree": 6, "disagree": 0}, "mean_difference": 0.215, "mean_absolute_difference_as_percent_of_the_mean_size": 24.5, "mean_absolute_difference_in_changes_between_members_as_percent_of_their_mean_size": 179.8}, "r²SCAN with spin–orbit coupling against r²SCAN": {"on_each_member's_sign": {"agree": 2, "disagree": 2}, "on_each_pair's_order": {"agree": 3, "disagree": 3}, "mean_difference": 2.9, "mean_absolute_difference_as_percent_of_the_mean_size": 101.5, "mean_absolute_difference_in_changes_between_members_as_percent_of_their_mean_size": 849.4}}}, {"quantity": "the mean weak-field Hall coefficient at 295 K, for equal relaxation times, in 1e-10 m³/C", "methods_and_checks": ["Plane-wave PAW DFT, on perfect crystals at zero pressure, some of which may really be disordered, or stable only at another pressure or temperature. The main method is r²SCAN. Every method takes the main one's 0 K lattice. The transport is semiclassical, and the scattering isn't calculated: all states are assumed to have equal times. The mean is a third of the Hall tensor's trace, and is negative for electrons. Our Hall coefficients missed their lab check, which was fixed beforehand for equal paths. In 15 nonmagnetic compounds at room temperature, two of them silicides and none an aluminide, the main method's differed from the measured ones by a median 59%, with one sign wrong, and 5 of 14 elements' signs were wrong too. For equal times the compounds' differed by 57%, with no sign wrong. With the phonons' own scattering they differed by 39%, with no sign wrong, in the 14 that gave a value. Most of the measurements are of films or were read off figures, and three doubtful ones were left out. Other studies of three of our worst misses, which we looked for only afterwards, differ from those used by up to tenfold and lie nearer to ours, so these figures may overstate our errors up to twofold."], "members": [{"member": "Y5Ir3 (P6_3/mcm)", "note": "In r²SCAN the search found a spin-polarised state 0.1 meV an atom lower, with next to no net moment on any atom. It wasn't taken, so the values are those of the state without spin. r²SCAN tends to overstate metals' magnetism, so the real crystal may have no such state. In HSE06 the program warned of a possible lower state, with a gap or unpaired spins, though true metals can get that warning too. None was searched for. In r²SCAN its bands' parts of the mean Hall coefficient for equal paths nearly cancel, so unequal scattering could change even its sign.", "r²SCAN": -1.72, "PBEsol": -2.2, "LAK": -1.4, "HSE06": -0.77, "r²SCAN with spin–orbit coupling": 4.06}, {"member": "Zr5Ir3 (P6_3/mcm)", "note": "In HSE06 the program warned of a possible lower state, with a gap or unpaired spins, though true metals can get that warning too. None was searched for. In r²SCAN its ρλ differs 2.7-fold between directions, so a polycrystal's Hall coefficient can lie far from this mean.", "r²SCAN": -9.38, "PBEsol": -7.64, "LAK": -9.3, "HSE06": -8.75, "r²SCAN with spin–orbit coupling": -16.6}, {"member": "Lu5Ir3 (P6_3/mcm)", "note": "In HSE06 the program warned of a possible lower state, with a gap or unpaired spins, though true metals can get that warning too. None was searched for. The mean Hall coefficient's sign depends on the scattering: r²SCAN's for equal paths is the opposite of that for equal times, and so may be wrong. At 0 K, finer settings move r²SCAN's Hall tensor for equal times by over 5% of its largest component. In PBEsol the Hall tensor's terms change sharply with energy, which our row of energies may not resolve, so at 295 K it may be 10% off or more. ", "r²SCAN": 0.676, "PBEsol": 0.403, "LAK": 1.07, "HSE06": -0.069, "r²SCAN with spin–orbit coupling": 0.605}, {"member": "Hf5Ir3 (P6_3/mcm)", "note": "In HSE06 the program warned of a possible lower state, with a gap or unpaired spins, though true metals can get that warning too. None was searched for. In r²SCAN its ρλ differs 2.1-fold between directions, so a polycrystal's Hall coefficient can lie far from this mean.", "r²SCAN": -8.14, "PBEsol": -3.58, "LAK": -10.5, "HSE06": -11.2, "r²SCAN with spin–orbit coupling": -10.9}], "agreement": {"margin": 0.05, "all methods": {"on_each_member's_sign": {"agree": 2, "disagree": 2}, "on_each_pair's_order": {"agree": 4, "disagree": 2}}, "PBEsol against r²SCAN": {"on_each_member's_sign": {"agree": 4, "disagree": 0}, "on_each_pair's_order": {"agree": 6, "disagree": 0}, "mean_difference": 1.39, "mean_absolute_difference_as_percent_of_the_mean_size": 35.4, "mean_absolute_difference_in_changes_between_members_as_percent_of_their_mean_size": 46.8}, "LAK against r²SCAN": {"on_each_member's_sign": {"agree": 4, "disagree": 0}, "on_each_pair's_order": {"agree": 5, "disagree": 1}, "mean_difference": -0.391, "mean_absolute_difference_as_percent_of_the_mean_size": 15.8, "mean_absolute_difference_in_changes_between_members_as_percent_of_their_mean_size": 23.2}, "HSE06 against r²SCAN": {"on_each_member's_sign": {"agree": 3, "disagree": 1}, "on_each_pair's_order": {"agree": 5, "disagree": 1}, "mean_difference": -0.556, "mean_absolute_difference_as_percent_of_the_mean_size": 27.0, "mean_absolute_difference_in_changes_between_members_as_percent_of_their_mean_size": 36.6}, "r²SCAN with spin–orbit coupling against r²SCAN": {"on_each_member's_sign": {"agree": 3, "disagree": 1}, "on_each_pair's_order": {"agree": 5, "disagree": 1}, "mean_difference": -1.07, "mean_absolute_difference_as_percent_of_the_mean_size": 79.5, "mean_absolute_difference_in_changes_between_members_as_percent_of_their_mean_size": 113.9}}}, {"quantity": "the transverse magnetoresistance at 295 K, in 10 T and for a path of 10 nm, in %", "methods_and_checks": ["Plane-wave PAW DFT, on perfect crystals at zero pressure, some of which may really be disordered, or stable only at another pressure or temperature. The main method is r²SCAN. Every method takes the main one's 0 K lattice. The transport is semiclassical, and the scattering isn't calculated: all states are assumed to have equal paths. It's a mean over three axes at right angles, and has no lab check."], "members": [{"member": "Y5Ir3 (P6_3/mcm)", "note": "In r²SCAN the search found a spin-polarised state 0.1 meV an atom lower, with next to no net moment on any atom. It wasn't taken, so the values are those of the state without spin. r²SCAN tends to overstate metals' magnetism, so the real crystal may have no such state. In HSE06 the program warned of a possible lower state, with a gap or unpaired spins, though true metals can get that warning too. None was searched for.", "r²SCAN": 3.2, "PBEsol": 3.7, "LAK": 3.3, "HSE06": 3.7, "r²SCAN with spin–orbit coupling": 2.7}, {"member": "Zr5Ir3 (P6_3/mcm)", "note": "In HSE06 the program warned of a possible lower state, with a gap or unpaired spins, though true metals can get that warning too. None was searched for.", "r²SCAN": 5.2, "PBEsol": 5.4, "LAK": 5.3, "HSE06": 5.2, "r²SCAN with spin–orbit coupling": 3.9}, {"member": "Lu5Ir3 (P6_3/mcm)", "note": "In HSE06 the program warned of a possible lower state, with a gap or unpaired spins, though true metals can get that warning too. None was searched for.", "r²SCAN": 3.2, "PBEsol": 3.4, "LAK": 3.6, "HSE06": 3.6, "r²SCAN with spin–orbit coupling": 2.6}, {"member": "Hf5Ir3 (P6_3/mcm)", "note": "In HSE06 the program warned of a possible lower state, with a gap or unpaired spins, though true metals can get that warning too. None was searched for.", "r²SCAN": 5.2, "PBEsol": 5.6, "LAK": 5.0, "HSE06": 4.5, "r²SCAN with spin–orbit coupling": 4.4}], "agreement": {"margin": 0.01, "all methods": {"on_each_member's_sign": {"agree": 4, "disagree": 0}, "on_each_pair's_order": {"agree": 4, "disagree": 2}}, "PBEsol against r²SCAN": {"on_each_member's_sign": {"agree": 4, "disagree": 0}, "on_each_pair's_order": {"agree": 4, "disagree": 0, "too_close_to_tell": 2}, "mean_difference": 0.325, "mean_absolute_difference_as_percent_of_the_mean_size": 7.7, "mean_absolute_difference_in_changes_between_members_as_percent_of_their_mean_size": 13.8}, "LAK against r²SCAN": {"on_each_member's_sign": {"agree": 4, "disagree": 0}, "on_each_pair's_order": {"agree": 4, "disagree": 0, "too_close_to_tell": 2}, "mean_difference": 0.1, "mean_absolute_difference_as_percent_of_the_mean_size": 4.8, "mean_absolute_difference_in_changes_between_members_as_percent_of_their_mean_size": 22.5}, "HSE06 against r²SCAN": {"on_each_member's_sign": {"agree": 4, "disagree": 0}, "on_each_pair's_order": {"agree": 4, "disagree": 0, "too_close_to_tell": 2}, "mean_difference": 0.05, "mean_absolute_difference_as_percent_of_the_mean_size": 9.5, "mean_absolute_difference_in_changes_between_members_as_percent_of_their_mean_size": 50.0}, "r²SCAN with spin–orbit coupling against r²SCAN": {"on_each_member's_sign": {"agree": 4, "disagree": 0}, "on_each_pair's_order": {"agree": 4, "disagree": 0, "too_close_to_tell": 2}, "mean_difference": -0.8, "mean_absolute_difference_as_percent_of_the_mean_size": 19.0, "mean_absolute_difference_in_changes_between_members_as_percent_of_their_mean_size": 32.5}}}]}